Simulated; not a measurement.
{"formula": "CrSb3(PO4)6", "space_group": "R3", "property": "Mössbauer parameters", "of": {"nucleus": "121Sb"}, "method": {"name": "r²SCAN", "program": "dft", "known_error": "In our tests its isomer shifts missed 16 measured ones by 0.5 mm/s on average, and its quadrupole couplings missed 83 measured ones of various elements, three of them Sb's, by 10% in the median."}, "notes": ["The parameters are for atoms at rest. Velocities are for the γ ray of 37.13 keV. They are calculated without the U, on the structure and in the magnetic order that r²SCAN+U gave. The coupling is eQVzz, for the ground level's tabulated quadrupole moment Q of −543 mb (Stone, IAEA, INDC(NDS)-0833, 2021). A site's number counts its element's sites in the structure's order.", "The hyperfine field rests on the calculated magnetic order, leaves out its orbital and dipolar parts, and isn't given as a value. At Sb in Pd₂MnSb it was 15% too large (Phys. Rev. C 13, OSTI 7362589).", "The isomer shift is against InSb, from the density at the nucleus by a straight line that is fitted to the measured shifts of 16 sites. In our tests that line put InSb itself at +0.47 mm/s, and not at zero. How well it ranks similar crystals hasn't been tested.", "Spin–orbit coupling is left out, which can move the gradients at and beside Sb. In our tests it moved some heavy elements' by next to nothing, and Bi's in Bi₂Se₃ by over half.", "The gradients are those of the magnetic state, whose order, uneven filling of the orbitals or slight distortion can give a site a gradient or an asymmetry that the structure's symmetry forbids.", "The remaining notes are on the crystal's structure and ground state.", "In our tests on oxides, the gap in r²SCAN with a U missed measured ones by 0.5 eV on average, and was about as often too wide as too narrow.", "r²SCAN+U can choose the wrong magnetic order, or give one to a crystal that really has none."], "caution": "The crystal's structure or ground state is in some doubt; see the notes after the results.", "values": {"sites": {"Sb1": {"isomer_shift_mm_per_s": 10.05, "quadrupole_coupling_mm_per_s": 0.51, "Vzz_1e21_V_per_m2": -1.17, "asymmetry": 0, "Vzz_axis": "along c", "contact_hyperfine_field_T": null}, "Sb2": {"isomer_shift_mm_per_s": 10.29, "quadrupole_coupling_mm_per_s": 0.25, "Vzz_1e21_V_per_m2": -0.58, "asymmetry": 0, "Vzz_axis": "along c", "contact_hyperfine_field_T": null}, "Sb3": {"isomer_shift_mm_per_s": 9.82, "quadrupole_coupling_mm_per_s": -0.08, "Vzz_1e21_V_per_m2": 0.184, "asymmetry": 0, "Vzz_axis": "along c", "contact_hyperfine_field_T": null}}, "mean_isomer_shift_mm_per_s": 10.06}, "structure": {"cell": {"a": 8.295, "c": 22.232}, "sites": [["Cr", "3a", 0, 0, 0.0054], ["Sb", "3a", 0, 0, 0.2145], ["Sb", "3a", 0, 0, 0.5], ["Sb", "3a", 0, 0, 0.7086], ["P", "9b", 0.0033, 0.2853, 0.1051], ["P", "9b", 0.0016, 0.7127, 0.6085], ["O", "9b", 0.0819, 0.22, 0.7594], ["O", "9b", -0.001, 0.8029, 0.5479], ["O", "9b", 0.0819, 0.2197, 0.0568], ["O", "9b", -0.0271, 0.8034, 0.2687], ["O", "9b", 0.1434, 0.4611, 0.8332], ["O", "9b", 0.1978, 0.7527, 0.3244], ["O", "9b", 0.1938, 0.7527, 0.6223], ["O", "9b", 0.1314, 0.4969, 0.114]], "relaxed_in": "r²SCAN+U (U = 1 eV on Cr)", "starting_structure": "a calculated one from the Materials Project"}, "ground_state": {"method": "r²SCAN+U", "program": "dft", "energy_above_hull_meV_per_atom": 0, "magnetic_order": "ferromagnetic", "kind_of_order_is_decided_in_this_method": false}, "notes_on_the_results": {"notes": ["At Sb1 the calculation gives a contact hyperfine field of +2.8 T, counted as positive along the crystal's net spin moment.", "At Sb2 the calculation gives a contact hyperfine field of +1.7 T, counted as positive along the crystal's net spin moment.", "At Sb3 the calculation gives a contact hyperfine field of +0.5 T, counted as positive along the crystal's net spin moment.", "By Löwdin's projections, Sb1's valence shell holds 0.90 s and 1.65 p electrons, of which the p orbital along the axis of Vzz holds 0.55 electrons, and the two across it 0.55 each on average; Sb2's valence shell holds 0.89 s and 1.65 p electrons, of which the p orbital along the axis of Vzz holds 0.55 electrons, and the two across it 0.55 each on average; Sb3's valence shell holds 0.91 s and 1.65 p electrons, of which the p orbital along the axis of Vzz holds 0.55 electrons, and the two across it 0.55 each on average. These counts move charge from anions to cations, so they compare only between sites with like neighbours, and to about 0.03 electron. In our tests an imbalance of under 0.2 electron followed the gradient poorly. In a few test crystals an s electron was worth about −19 mm/s of shift, and a p electron +1.", "The remaining notes are on the crystal's structure and ground state.", "The crystal's relaxation moved far from the starting structure.", "The magnetic order is undecided, since the lowest states are too close to rank with confidence. The spins lie 8.3 Å or more apart and hardly couple, so they would be paramagnetic at all but the lowest temperatures."]}, "run_times": {"this_property": ["r²SCAN single point, 2 runs (34 atoms, spin-polarised): 12 s (25 k-points) and 15 s (98 k-points) on 16 vCPUs (AMD EPYC).", "r²SCAN single point with electric field gradients (34 atoms, 98 k-points, spin-polarised): 24 s on 16 vCPUs (AMD EPYC).", "r²SCAN single point (34 atoms, 98 k-points, spin-polarised): 51 s on 16 vCPUs (AMD EPYC).", "Together these used 27 vCPU-minutes."]}}